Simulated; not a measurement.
{"formula": "La2Mg4FeCu", "space_group": "Amm2", "property": "magnetic ground state among collinear orders", "method": {"name": "r²SCAN", "program": "dft", "known_error": "On metals of V to Ni other than oxides and halides in our tests, it told rightly whether a magnet has a net moment or is an antiferromagnet in 82 of 96, made strong magnets' net moments 14% too large on average, and gave moments to 13 of 22 that have no magnetic order. Its competing phases and elements may have used any of our builds. Put on one zero, their energies agreed within 0.13 meV per atom in nine of ten, but about one magnetic run in fifty ended in another state."}, "notes": ["The moments are spins alone, and a site's is that within a sphere whose radius is about 0.4 of its atom's shortest bond.", "A label such as La1 counts that element's sites, in the structure's order.", "Moments that are too large can reverse the polarisation's sign, as they do in iron.", "r²SCAN puts the magnetic metals Cr, Fe and Co too low in energy beside many of their compounds, so one that has been made can seem unstable, most of all where that element is among its competing phases.", "In our tests r²SCAN made most magnetic metals' net moments too large, a few by over half. A weak moment can be several times too large, and even a large one may not be real."], "caution": "Some of these results are doubtful; see the notes after them.", "structure": {"cell": {"a": 8.32, "b": 4.419, "c": 10.233}, "sites": [["La", "2a", 0, 0, 0], ["La", "2b", 0.5, 0, 0.1082], ["Mg", "4c", 0.1965, 0, 0.7079], ["Mg", "4c", 0.3043, 0, 0.3983], ["Fe", "2a", 0, 0, 0.2709], ["Cu", "2b", 0.5, 0, 0.8199]], "relaxed_in": "r²SCAN", "starting_structure": "a calculated one from the Open Quantum Materials Database"}, "values": {"magnetic_order": "ferromagnetic", "kind_of_order_is_decided_in_this_method": true, "net_moment_μB_per_formula_unit": 1.95, "magnetisation_T": 0.12, "site_moments_μB": {"La1": -0.13, "La2": -0.03, "Fe": 2.64}, "spin_polarisation_at_fermi_level_percent": -29, "list_of_orders": [{"order": "parallel spins", "energy_meV_per_magnetic_atom": 0}, {"order": "spins opposed in none of the Fe–Fe pairs at 4.42 Å, none at 5.57 Å and all at 8.32 Å", "energy_meV_per_magnetic_atom": 5.7}, {"order": "spins opposed in half of the Fe–Fe pairs at 4.42 Å, 1/4 at 5.57 Å and none at 8.32 Å", "energy_meV_per_magnetic_atom": 21}, {"order": "spins opposed in all of the Fe–Fe pairs at 4.42 Å, half at 5.57 Å and all at 8.32 Å", "energy_meV_per_magnetic_atom": 49}]}, "ground_state": {"method": "r²SCAN", "program": "dft", "energy_above_hull_meV_per_atom": 108}, "notes_on_the_results": {"notes": ["By their coarse meshes of k-points, the list's energies can be several meV off.", "The polarisation is averaged over about 0.1 eV, and is negative since it favours the minority spin.", "This is the lowest state found from eight collinear starts. The list's distances and energies, per Fe, are from rougher runs with fewer k-points, on the structure relaxed from parallel spins. With the full k-points, and relaxed only where that promised a gain, the best other state lies 9.4 meV per Fe higher. The list leaves out further states, from +55 up."]}}